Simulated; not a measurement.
{"property": "XPS core-level shifts at a defect", "host": "zinc-blende InP", "formula": "InP", "space_group": "F-43m", "defect": "P on a site of In next to S on a site of P", "symbol": "P_In–S_P(+1)", "charge": 1, "series": ["Core-level shifts of S in zinc-blende InP", "Core-level shifts of the host's atoms around a guest on a site of P next to P on a site of In in zinc-blende InP"], "method": "Every value is calculated by DFT, and not measured, in the plane-wave PAW program VASP 6.6.1. The cell has 216 sites, on a lattice from r²SCAN in our DFT code, with one mean-value k-point, a cutoff of 320 eV and the PAW files In, P_GW and S_GW. The In that gets a hole has In_d instead, whose d shell is in the valence, both with the hole and without, but not in the relaxation or the table of atoms. The start is the lowest state of this charge in an earlier search of many sites, shapes and spins, in r²SCAN and HSE06. Its relaxation is in the meta-GGA r²SCAN, as a closed shell. That state's bonds, charges and core levels are used to choose at most three atoms, within 5.5 Å of the defect. On that structure, r²SCAN, the screened hybrid HSE06 and the GGA PBEsol give each one's binding energy as the difference of two total energies (ΔSCF), without and with a whole core hole. Its electron leaves the cell, the valence electrons relax, and the atoms and the other core electrons are held. The hole has no spin, and there is no spin–orbit coupling. Such an energy holds a constant of the PAW file, so only its shift is given, from a reference in the same supercell. Our own code aligns each cell with the perfect one by its far atoms' core levels, and takes out the potential of a charged defect's images, as Kumagai and Oba's point charges (Phys. Rev. B 89, 195205) in the crystal's calculated static permittivity. Bader charges are from critic2, with the smooth valence density summed in the whole density's basins, so they can differ from all-electron ones. The warm-ups start from neutral atoms' density, which in a charged cell draws a harmless warning from VASP's mixer (BRMIX).", "definitions": "A positive shift is to a higher binding energy. It's that between two peaks of one sample, with one Fermi level, in the limit of few defects. A defect that moves the Fermi level also moves all the peaks together, which isn't counted. A charged defect's own potential is counted, with no screening by free carriers or by a nearby defect of the other sign. The initial-state part is from the Kohn–Sham core level in the ground state, and the screening part is the rest, which is negative where the electrons screen the hole better than at the reference. The final state is the one that an SCF with a closed shell reached, and there are no satellites, widths or intensities. Few atoms lie beside a dilute defect, so a shift doesn't show that its peak could be seen. A small v is a vacancy.", "lab_check": "This method missed its lab check, whose mark was a mean miss of 25%. On 36 shifts of a host's atom with one or two known bonds changed, r²SCAN's mean miss was 0.63 eV, or 56% of the measured shifts' mean size (59% in HSE06 and 52% in PBEsol). Of the 34 that were measured at 0.3 eV or more, it gave 33 the right sign and 1 almost no shift, but it gave the smaller shift of Si–H in silicon the wrong sign. All are lines of O, C, Si, Ge or As, so no metal's line was checked, and none was measured at a lone defect in a bulk crystal. They are of the same bond at a surface, at an interface or in a film, where its strain, screening and charge differ. Our shift was too large in 13 of the 14 where our defect was charged (mostly O–H), and too small in 15 of the 22 where it was neutral. On 6 shifts between two forms of a guest, mostly in heavily doped or implanted samples, r²SCAN's mean miss was 2.55 eV (89%), with every sign right. Most of that miss is from two shifts in SiO₂ between forms of opposite charge, which it made about 2.5 times too large.", "known_error": "In our tests in r²SCAN, a cell about twice as large moved 35 shifts at 16 charged defects by a mean 0.02 eV (1.5% of their mean size) and at most 0.08, and 12 shifts at 6 neutral ones by a mean 0.04 eV (6%) and at most 0.15, at a deep defect in silicon. A cutoff of 600 eV with harder PAW files for the light elements moved 20 shifts by a mean 0.01 eV (0.7%). Like atoms' core levels in the perfect cells differ by up to 0.04 eV, and mostly by under 0.01, so a shift of under 0.1 eV means little. Searching 61 defects again, with three times the random moves, found a lower state at 7 of their 183 stable charges (4%).", "notes": ["With one k-point, atoms that should be alike beside a deep defect in silicon can differ in their places and shifts, and the most shifted of them is the one given. This host's narrow gap probably gives it the same error.", "In our tests on a few gas molecules, the frozen core of this PAW file for S made S 2p shifts about 6% larger than all-electron ΔSCF's in PySCF.", "In our tests on a few gas molecules, the frozen core of this PAW file for P made P 2p shifts about 8% larger than all-electron ΔSCF's in PySCF."], "lines": [{"line": "S 2p", "atom": "S2", "which": "the defect's own S", "neighbours_in_r²SCAN": "3 In at 2.52 Å and 1 P at 3.16 Å", "Bader_charge_in_r²SCAN_e": -0.86, "against": "the line of S_P(+1) in the same crystal", "shift_eV": {"r²SCAN": -0.86, "HSE06": -0.89, "PBEsol": -0.78}, "agreement_between_methods": "The three methods agree on the sign. They span 0.11 eV, or 13% of their mean size.", "parts_in_r²SCAN_eV": {"initial_state": -0.99, "screening": 0.13}, "alignment_and_images_included_in_r²SCAN_eV": -0.02, "reference_sites_in_r²SCAN": [{"neighbours": "4 In at 2.65 Å", "Bader_charge_e": -0.88}]}, {"line": "P 2p", "atom": "P1", "which": "part of the defect itself, on no site of P's own or sharing one", "neighbours_in_r²SCAN": "3 P at 2.25 Å", "Bader_charge_in_r²SCAN_e": 0.1, "against": "the line of P in the perfect crystal", "shift_eV": {"r²SCAN": 1.9, "HSE06": 1.89, "PBEsol": 1.7}, "agreement_between_methods": "The three methods agree on the sign. They span 0.20 eV, or 11% of their mean size.", "parts_in_r²SCAN_eV": {"initial_state": 1.6, "screening": 0.3}, "alignment_and_images_included_in_r²SCAN_eV": 0.16, "reference_sites_in_r²SCAN": [{"neighbours": "4 In at 2.56 Å", "Bader_charge_e": -0.82}]}, {"line": "In 3d", "atom": "In8", "which": "the In whose bonds the defect changes most, or one of several such, which is on or near a site of its own, 2.5 Å from the nearest part of the defect", "neighbours_in_r²SCAN": "1 S at 2.52 Å and 3 P at 2.53 to 2.55 Å", "Bader_charge_in_r²SCAN_e": 0.9, "against": "the line of In in the perfect crystal", "shift_eV": {"r²SCAN": 0.33, "HSE06": 0.34, "PBEsol": 0.31}, "agreement_between_methods": "The three methods agree on the sign. They span 0.03 eV, or 9% of their mean size.", "parts_in_r²SCAN_eV": {"initial_state": 0.27, "screening": 0.06}, "alignment_and_images_included_in_r²SCAN_eV": 0.15, "reference_sites_in_r²SCAN": [{"neighbours": "4 P at 2.56 Å", "Bader_charge_e": 0.82}]}], "structure_in_r²SCAN": {"shape": "One P lies on a 4-fold site of In, with 3 P at 2.25 Å. One S lies 0.44 Å from a 4-fold site of P, with 3 In at 2.52 Å and 1 P at 3.16 Å. Those two atoms are 3.16 Å apart.", "largest_force_eV_per_Å": 0.02, "triplet_above_the_closed_shell_at_this_structure_and_k_point_eV": 1.51, "nearest_and_most_shifted_atoms": {"columns": "atom, x, y and z (Å from the defect's middle), Bader charge (e), and initial-state shift (eV; In 3d, P 2p and S 2p) from its own site in the perfect crystal, or for one of the defect's own atoms from its reference. The initial-state shifts of In are rough here, with the d shell frozen, which has moved them by up to 0.6 eV, or more than their size", "rows": ["P1 0.916 0.911 -0.911 +0.10 +1.60", "S2 -0.916 -0.911 0.911 -0.86 -0.99", "P3 2.224 2.225 0.360 -0.59 +0.88", "P4 2.224 -0.360 -2.225 -0.59 +0.88", "P5 -0.360 2.221 -2.221 -0.59 +0.87", "In6 -2.246 0.768 2.243 +0.90 +0.32", "In7 -2.245 -2.243 -0.768 +0.90 +0.32", "In8 0.767 -2.241 2.241 +0.90 +0.33", "P9 -3.692 -0.710 3.692 -0.81 +0.13", "P10 -3.692 -3.691 0.710 -0.81 +0.13", "P11 -0.708 -3.691 3.691 -0.81 +0.13", "In12 3.694 -2.030 -0.797 +0.83 +0.44", "In13 3.694 0.798 2.030 +0.83 +0.44", "In14 0.795 -2.029 -3.694 +0.83 +0.45", "In15 0.795 3.694 2.029 +0.83 +0.45", "In16 -2.031 0.797 -3.693 +0.83 +0.44", "In17 -2.031 3.693 -0.796 +0.83 +0.44"]}, "references": {"S_P(+1)": "One S lies on a 4-fold site of P, with 4 In at 2.65 Å."}, "primitive_cell_Å": ["2.9534 -2.9534 0.0000", "-2.9534 0.0000 -2.9533", "2.9534 2.9534 0.0000"], "supercell_matrix": [[-3, -6, -3], [-3, 0, 3], [-3, 0, -3]], "nearest_image_Å": 17.7}, "run_times": ["r²SCAN relaxation in VASP, with core levels and a triplet's single point, 2 runs (216 atoms): 1,557 to 2,292 s each on 16 vCPUs (AMD EPYC, Intel Xeon).", "r²SCAN relaxation of the perfect cell in VASP, with core levels (216 atoms): 286 s on 16 vCPUs (Intel Xeon).", "r²SCAN single point in VASP, and its Bader charges in critic2, 3 runs (216 atoms): 389 to 489 s each on 16 vCPUs (AMD EPYC, Intel Xeon).", "r²SCAN single points without a core hole and with each, in VASP, from a semilocal warm-up, 5 runs (216 atoms): 763 to 1,466 s each on 16 vCPUs (AMD EPYC).", "HSE06 single point without a core hole, in VASP, from a semilocal warm-up, 5 runs (216 atoms): 1,608 to 2,971 s each on 16 vCPUs (AMD EPYC).", "HSE06 single point with a core hole, in VASP, from a semilocal warm-up, 6 runs (216 atoms): 1,564 to 2,738 s each on 16 vCPUs (AMD EPYC, Intel Xeon).", "PBEsol single points without a core hole and with each, in VASP, from a semilocal warm-up, 5 runs (216 atoms): 291 to 791 s each on 16 vCPUs (AMD EPYC, Intel Xeon).", "PBEsol single point without a core hole, in VASP, from a semilocal warm-up (216 atoms): 126 s on 16 vCPUs (Intel Xeon)."]}